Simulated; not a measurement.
{"formula": "Na2CuSb2", "space_group": "C2/m", "property": "Mössbauer parameters", "of": {"nucleus": "121Sb"}, "method": {"name": "r²SCAN+rVV10", "program": "dft", "known_error": "In our tests its isomer shifts missed 16 measured ones by 0.5 mm/s on average, and its quadrupole couplings missed 83 measured ones of various elements, three of them Sb's, by 10% in the median."}, "notes": ["The parameters are for atoms at rest. Velocities are for the γ ray of 37.13 keV. The coupling is eQVzz, for the ground level's tabulated quadrupole moment Q of −543 mb (Stone, IAEA, INDC(NDS)-0833, 2021). A site's number counts its element's sites in the structure's order.", "The isomer shift is against InSb, from the density at the nucleus by a straight line that is fitted to the measured shifts of 16 sites. In our tests that line put InSb itself at +0.47 mm/s, and not at zero. How well it ranks similar crystals hasn't been tested.", "Spin–orbit coupling is left out, which can move the gradients at and beside Sb. In our tests it moved some heavy elements' by next to nothing, and Bi's in Bi₂Se₃ by over half."], "values": {"sites": {"Sb1": {"isomer_shift_mm_per_s": 0.08, "quadrupole_coupling_mm_per_s": -9.89, "Vzz_1e21_V_per_m2": 22.6, "asymmetry": 0.19, "Vzz_axis": "towards a neighbouring Sb"}, "Sb2": {"isomer_shift_mm_per_s": -0.06, "quadrupole_coupling_mm_per_s": -11.02, "Vzz_1e21_V_per_m2": 25.1, "asymmetry": 0.28, "Vzz_axis": "along c (towards a neighbouring Sb)"}}, "mean_isomer_shift_mm_per_s": 0.01}, "structure": {"cell": {"a": 11.2, "b": 4.549, "c": 10.847, "beta": 119.47}, "sites": [["Na", "4i", 0.0057, 0, 0.1757], ["Na", "4i", 0.1886, 0, 0.6028], ["Cu", "4i", 0.2789, 0, 0.1414], ["Sb", "4i", 0.3531, 0, 0.9387], ["Sb", "4i", 0.4886, 0, 0.6239]], "relaxed_in": "r²SCAN+rVV10", "starting_structure": "a calculated one from the Alexandria database"}, "ground_state": {"method": "r²SCAN+rVV10", "program": "dft", "energy_above_hull_meV_per_atom": 31, "magnetic_order": "none"}, "notes_on_the_results": {"notes": ["By Löwdin's projections, Sb1's valence shell holds 1.73 s and 3.98 p electrons, of which the p orbital along the axis of Vzz holds 1.08 electrons, and the two across it 1.45 each on average; Sb2's valence shell holds 1.73 s and 4.05 p electrons, of which the p orbital along the axis of Vzz holds 1.07 electrons, and the two across it 1.49 each on average. These counts move charge from anions to cations, so they compare only between sites with like neighbours, and to about 0.03 electron. In our tests such counts followed large changes of a gradient, but not always those of about 10%. In a few test crystals an s electron was worth about −19 mm/s of shift, and a p electron +1."]}, "run_times": {"this_property": ["r²SCAN+rVV10 single point with electric field gradients, 2 runs (10 atoms): 36 s (882 k-points) and 66 s (1,920 k-points) on 16 vCPUs (Intel Xeon).", "r²SCAN+rVV10 single point (10 atoms, 432 k-points): 34 s on 16 vCPUs (Intel Xeon).", "Together these used 36 vCPU-minutes."]}}